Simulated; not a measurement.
{"series": "on α-cristobalite SiO₂(101) with 4.9 single silanols per nm²: first ZrL₄ binds at O–H and loses L as HL; and in this step the radical OH replaces the grafted group's L, which leaves as a radical", "what_changes": "the ligand L", "about": "These values are gathered from the members' own records, and the series may have further members that aren't given here. A pair of members is compared in the methods that have both. The methods disagree on it if two put it in opposite orders, each by more than any stated margin, and it's otherwise too close to tell if one is within that margin. Signs are counted likewise. A percentage is null where the mean size is within the margin. Agreement between methods doesn't show that they're right.", "quantities": [{"quantity": "the reaction energy, in eV", "methods_and_checks": ["Plane-wave PAW DFT on slabs in the DFT code, with no zero-point terms. A learned potential proposed the structures, r²SCAN+rVV10 converged them, and any other method is a single point on those. This sort of step hasn't been checked against measurements. Where 17 of our saddles' energies from the gas were set against experiments, mostly for small molecules on silicon and metals, r²SCAN+rVV10 was off by 0.38 eV on average (70% of their mean size), and too low in 16. On the same structures the error was 0.30 eV (55%) in rev-vdW-DF2, 0.28 eV (51%) in RPBE. RPBE has no dispersion term, so can put a state that dispersion binds, as it does a large adsorbed molecule, far too high. The methods' agreement is therefore also counted without it."], "members": [{"member": "NEtMe", "r²SCAN+rVV10": -1.76, "HSE06-D3(BJ)": -1.66, "rev-vdW-DF2": -1.8, "RPBE": -2.37, "ωB97M-V": -1.64}, {"member": "NMe₂", "note": "Its own record lists a doubt. It counts from a metastable form of the surface, which other members may not.", "r²SCAN+rVV10": -1.77, "HSE06-D3(BJ)": -1.64, "rev-vdW-DF2": -1.77, "RPBE": -2.12, "ωB97M-V": -1.66}], "agreement": {"margin": 0.03, "all methods but RPBE": {"on_each_member's_sign": {"agree": 2, "disagree": 0}, "on_each_pair's_order": {"agree": 0, "disagree": 0, "too_close_to_tell": 1}}, "all methods": {"on_each_member's_sign": {"agree": 2, "disagree": 0}, "on_each_pair's_order": {"agree": 0, "disagree": 0, "too_close_to_tell": 1}}, "HSE06-D3(BJ) against r²SCAN+rVV10": {"on_each_member's_sign": {"agree": 2, "disagree": 0}, "on_each_pair's_order": {"agree": 0, "disagree": 0, "too_close_to_tell": 1}, "mean_difference": 0.115, "mean_absolute_difference_as_percent_of_the_mean_size": 6.5, "mean_absolute_difference_in_changes_between_members_as_percent_of_their_mean_size": null}, "rev-vdW-DF2 against r²SCAN+rVV10": {"on_each_member's_sign": {"agree": 2, "disagree": 0}, "on_each_pair's_order": {"agree": 0, "disagree": 0, "too_close_to_tell": 1}, "mean_difference": -0.02, "mean_absolute_difference_as_percent_of_the_mean_size": 1.1, "mean_absolute_difference_in_changes_between_members_as_percent_of_their_mean_size": null}, "ωB97M-V against r²SCAN+rVV10": {"on_each_member's_sign": {"agree": 2, "disagree": 0}, "on_each_pair's_order": {"agree": 0, "disagree": 0, "too_close_to_tell": 1}, "mean_difference": 0.115, "mean_absolute_difference_as_percent_of_the_mean_size": 6.5, "mean_absolute_difference_in_changes_between_members_as_percent_of_their_mean_size": null}, "RPBE against r²SCAN+rVV10": {"on_each_member's_sign": {"agree": 2, "disagree": 0}, "on_each_pair's_order": {"agree": 0, "disagree": 0, "too_close_to_tell": 1}, "mean_difference": -0.48, "mean_absolute_difference_as_percent_of_the_mean_size": 27.2, "mean_absolute_difference_in_changes_between_members_as_percent_of_their_mean_size": null}}}]}